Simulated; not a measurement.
{"formula": "TiPd5Cu2", "space_group": "Pbam", "property": "orbital make-up of the electronic states", "method": {"name": "r²SCAN, with Löwdin's projections of the states", "program": "our DFT code", "known_error": "In our tests on 61 crystals, our DFT code and VASP agreed within 0.05 eV on a centre and 1 point on a share nine times in ten, but another choice of orbitals often changes a share by 10 to 60% of itself, and typically moves a centre by 0.1 eV, or by 0.3 for an early metal's d and 0.7 for a metal's p."}, "notes": ["Our DFT code projects the states on free atoms' orbitals, made orthogonal by Löwdin's method, and our own script averages over energy, so counts and shares are approximate.", "A shell's centre is the mean energy of the middle 80% of its filled states, over all its element's atoms, and its marks are the means around their 10% and 90% points. Its count includes its share of the bonds, so a formally empty shell has one too.", "Energies are from the Fermi level, and states are counted down to −12 eV, or −17 for Ti 3d. A shell may have gaps between its marks, so its centre is a mean and needn't be a level. Weight in a distant band can pull a mark far out, and the centre too.", "Densities of states are of both spins, and are converged to about 5%, except beside narrow peaks and in dips. Those at the Fermi level are averaged over about 0.1 eV, so beside a steep edge they take in its tail.", "The rest of the states lies in shells that aren't named, such as most elements' outer s, or in no orbital, as between the atoms. Most metals' empty p shells aren't projected on, so their neighbours' counts and shares take in part of that weight."], "structure": {"cell": {"a": 5.395, "b": 10.651, "c": 3.932}, "sites": [["Ti", "2a", 0, 0, 0], ["Pd", "2c", 0, 0.5, 0], ["Pd", "4g", 0.0419, 0.2385, 0], ["Pd", "4h", 0.2208, 0.8846, 0.5], ["Cu", "4h", 0.2153, 0.6308, 0.5]], "relaxed_in": "r²SCAN", "starting_structure": "a calculated one from the Alexandria database"}, "values": {"filled_shells": {"Ti 3d": {"electrons_per_atom": 2.7, "centre_eV": -3.04, "lower_mark_eV": -5.1, "upper_mark_eV": -0.6}, "Pd 4d": {"electrons_per_atom": 9.3, "centre_eV": -3.19, "lower_mark_eV": -5.1, "upper_mark_eV": -1.2}, "Cu 3d": {"electrons_per_atom": 9.7, "centre_eV": -2.59, "lower_mark_eV": -4.2, "upper_mark_eV": -1.3}}, "states_at_the_fermi_level_per_eV_per_atom": 0.36, "mean_states_per_eV_per_atom_in_ranges_from_the_fermi_level": {"−1.5 to 0 eV": 0.99, "−0.3 to 0 eV": 0.36, "0 to 0.3 eV": 0.51, "0 to 1.5 eV": 0.73}, "shares_at_the_fermi_level_percent": {"Pd 4d": 36, "Ti 3d": 23, "Cu 3d": 6, "the rest": 35}, "states_at_the_fermi_level_per_eV_per_atom_of_its_element": {"Ti 3d": 0.67, "Pd 4d": 0.21, "Cu 3d": 0.087}}, "ground_state": {"method": "r²SCAN", "program": "our DFT code", "energy_above_hull_meV_per_atom": 39, "magnetic_order": "none"}, "notes_on_the_results": {"notes": ["Within 1.5 eV of the Fermi level the density of states, per eV and atom and averaged over about 0.1 eV, is highest (1.99) at −1.15 eV. Within 1.5 eV of the Fermi level it is lowest (0.32) at −0.40 eV."]}, "run_times": {"this_property": ["Our DFT code, r²SCAN single point with density of states (16 atoms, 252 k-points, 1,428-point k-mesh for the density of states): 33 s on 16 vCPUs (AMD EPYC)."]}}